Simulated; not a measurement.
{"formula": "YAlWO6", "space_group": "P-31c", "property": "Seebeck coefficient against doping and temperature", "of": {"carriers": "electrons"}, "method": {"name": "Boltzmann equation at a constant relaxation time, on r²SCAN's bands with spin–orbit coupling", "program": "The DFT code and BoltzTraP2 26.3.1", "known_error": "In our only tests with gaps over 1 eV in r²SCAN, on three oxides and TiCoSb, whose gaps reach 2.2 eV, it fell short of all 14 measured coefficients, typically by a third. Our checks add no k-points between the lines that a note describes, so a value can occasionally be off by several times what they show, above all where many bands cross near an edge, as in a supercell."}, "notes": ["Each mass is that of one parabolic band with as many electrons and the same conductivity or Seebeck coefficient.", "The values without an axis are for grains of all orientations side by side.", "While one sign of carrier conducts, the coefficient depends on how the relaxation time changes with energy, and not on its length. The second set of values has scattering in proportion to the density of states, which in doped crystals missed measurements by more, nearly always falling short, and sometimes had the wrong sign.", "Doping only moves the Fermi level in the static crystal's bands, which is crude at 10²¹ per cm³. Phonon drag and polarons are left out, and whether the crystal can be so doped or so heated isn't calculated.", "The remaining notes are on the crystal's structure and ground state.", "In a wide-gap oxide of Ti, V, Nb, Ta, Mo or W, the gap in r²SCAN is typically 0 to 15% below the measured edge of absorption, by our tests."], "caution": "Some of these results are doubtful; see the notes after them.", "values": {"net_doping_per_cm3": [1e+18, 1e+19, 1e+20, 1e+21], "seebeck_coefficient_microvolt_per_K": {"300 K": [-530, -333, -155, -72], "600 K": [-649, -452, -262, -120], "900 K": [-726, -528, -333, -157]}, "seebeck_coefficient_with_scattering_by_density_of_states_microvolt_per_K": {"300 K": [-472, -276, -100, 19], "600 K": [-566, -368, -177, -17], "900 K": [-637, -439, -243, -63]}, "seebeck_coefficient_by_axis_microvolt_per_K": {"a": {"300 K": [-531, -335, -157, -74], "600 K": [-651, -454, -265, -121], "900 K": [-726, -528, -333, -157]}, "c": {"300 K": [-525, -328, -149, null], "600 K": [-640, -442, -253, -115], "900 K": [-722, -524, -330, -160]}}, "conductivity_over_relaxation_time_1e18_per_ohm_m_s": {"300 K": [0.02, 0.2, 1.9, 13], "600 K": [0.015, 0.15, 1.4, 9.8], "900 K": [0.0094, 0.094, 0.91, 7.0]}, "conductivity_over_relaxation_time_by_axis_1e18_per_ohm_m_s": {"a": {"300 K": [0.023, 0.23, 2.2, 15], "600 K": [0.018, 0.18, 1.7, 12], "900 K": [0.011, 0.11, 1.1, 8.5]}, "c": {"300 K": [0.013, 0.13, 1.2, null], "600 K": [0.0089, 0.089, 0.83, 5.4], "900 K": [0.0055, 0.055, 0.53, 3.9]}}, "fermi_level_above_the_conduction_band_bottom_eV": {"300 K": [-0.09, -0.03, 0.04, 0.19], "600 K": [-0.26, -0.14, -0.01, 0.15], "900 K": [-0.47, -0.29, -0.11, 0.09]}, "conductivity_mass_in_electron_masses": {"300 K": [1.4, 1.4, 1.5, 2.3], "600 K": [1.9, 1.9, 2.0, 2.9], "900 K": [3.0, 3.0, 3.1, 4.0]}, "seebeck_mass_in_electron_masses": {"300 K": [1.3, 1.3, 1.4, 2.5], "600 K": [1.7, 1.7, 1.7, 2.2], "900 K": [2.0, 2.0, 2.0, 2.2]}, "highest_power_factor_over_relaxation_time_1e10_W_per_m_K2_s": {"300 K": 6.5, "600 K": 14, "900 K": 18}, "doping_at_that_power_factor_per_cm3": {"300 K": 1e+21, "600 K": 7e+20, "900 K": 8e+20}, "seebeck_coefficient_at_that_power_factor_microvolt_per_K": {"300 K": -72, "600 K": -135, "900 K": -176}, "with_a_coefficient_of_at_least_100_microvolt_per_K": {"highest_power_factor_over_relaxation_time_1e10_W_per_m_K2_s": {"300 K": 4.5}, "doping_at_that_power_factor_per_cm3": {"300 K": 2e+20}, "seebeck_coefficient_at_that_power_factor_microvolt_per_K": {"300 K": -129}}, "gap_of_these_bands_eV": 3.47}, "structure": {"cell": {"a": 5.009, "c": 9.733}, "sites": [["Y", "2b", 0, 0, 0], ["Al", "2c", "1/3", "2/3", 0.25], ["W", "2d", "2/3", "1/3", 0.25], ["O", "12i", 0.0024, 0.3674, 0.1421]], "relaxed_in": "r²SCAN", "starting_structure": "a calculated one from the Alexandria database"}, "ground_state": {"method": "r²SCAN", "program": "dft", "energy_above_hull_meV_per_atom": 28, "magnetic_order": "none"}, "notes_on_the_results": {"notes": ["The bands have a gap of 3.47 eV, against a gap of 3.55 eV without spin–orbit coupling.", "Within 0.3 eV of their bottom, the conduction bands have minima at Γ (one valley) and at M (3 valleys, 0.20 eV higher). Valleys with a barrier of under 15 meV between them count as one. Where two bands cross, the interpolation can make the crossing look like a valley.", "The sums count the calculated bands' states within 1.2 eV of the band edges, with BoltzTraP2's limit on the Fermi function's argument (fd._FD_XMAX) set to 60. For the second set, our script finds the mean squared velocity at each energy in bins of 0.005 meV, on up to eight randomly shifted k-meshes.", "BoltzTraP2 interpolated the bands from 353 k-points that symmetry leaves distinct, and misses further points near the edges by about 1 meV. The crystal's lattice planes lie up to 9.7 Å apart, so each k-point near a band edge was put on a line of 16 across the zone, at right angles to those planes. As a check, the sums were repeated with lines of half as many, and with a Fourier series that is smoother from one line to the next, each time with other random shifts. That changes the given tables of Seebeck coefficients and conductivities by 5% or less, with a coefficient's size taken as at least 86 μV/K and at most 500. Any that it changes by over 5%, or doesn't give, is null, as is an axis's coefficient wherever its conductivity is. So is any mass or power factor that rests on one, or itself changes by over 10%, or whose best doping isn't settled.", "The highest power factor is sought among the dopings of 10¹⁷ to 10²¹ per cm³ that give the coefficient the carriers' own sign, and leave the Fermi level within 0.5 eV of the gap. At 300 K it is still rising at one of those limits. At 300 K its coefficient is under 100 μV/K in size, so the carriers' own conduction of heat would leave a poor thermoelectric."]}, "run_times": {"this_property": ["r²SCAN+SOC single point with band energies, 2 runs (18 atoms, 48 k-points): 16 s (bands at 107 k-points) and 31 s (bands at 35 k-points) on 16 vCPUs.", "r²SCAN+SOC single point with band energies, 2 runs (18 atoms, 48 k-points): 28 s (bands at 127 k-points) and 66 s (bands at 126 k-points) on 16 vCPUs (Intel Xeon).", "BoltzTraP2, band interpolation and Boltzmann transport, 3 runs (18 atoms, 19 bands): from 18 s (353 irreducible k-points) to 19 s (181 irreducible k-points) on 4 vCPUs (AMD EPYC), summing to 55 s.", "BoltzTraP2, band interpolation and search for valleys (18 atoms, 19 bands, 106 irreducible k-points): 2 s on 4 vCPUs (Intel Xeon).", "Together these used 41 vCPU-minutes."]}}